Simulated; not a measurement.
{"formula": "C11H9NO2", "space_group": "P-1", "property": "spin–orbit splittings at the band edges", "method": {"name": "r²SCAN with spin–orbit coupling", "program": "dft", "known_error": "In our tests on 11 semiconductors with no atom heavier than tellurium, r²SCAN's split-off energies were typically 5% under the measured ones (in Carrier and Wei, arXiv:cond-mat/0403409), while its gaps are usually too narrow, and its spin splittings have had only one test against measurement (Sakano et al., arXiv:1205.3005)."}, "notes": ["The bands, and so the gap, were made self-consistent with spin–orbit coupling, with no atom moved.", "The crystal has an inversion, which with time reversal keeps every level twofold, so no band's spins are split.", "Coordinates of k are in the reciprocal axes of the conventional cell."], "caution": "The crystal's structure or ground state is in some doubt; see the notes after the results.", "structure": {"cell": {"a": 5.803, "b": 7.298, "c": 10.466, "alpha": 100.73, "beta": 97.68, "gamma": 100.92}, "sites": [["C", "2i", -0.0333, 0.1206, 0.1697], ["C", "2i", -0.0175, 0.0729, 0.293], ["C", "2i", 0.0726, 0.6414, 0.245], ["C", "2i", 0.1646, 0.2279, 0.1353], ["C", "2i", 0.1938, 0.1342, 0.383], ["C", "2i", 0.3178, 0.6962, 0.4353], ["C", "2i", 0.32, 0.7258, 0.2355], ["C", "2i", 0.3758, 0.6902, 0.5637], ["C", "2i", 0.3944, 0.7648, 0.1123], ["C", "2i", 0.3783, 0.2865, 0.2241], ["C", "2i", 0.3961, 0.2421, 0.3499], ["H", "2i", 0.1717, 1.0128, 0.6814], ["H", "2i", 0.2, 0.926, 0.8994], ["H", "2i", 0.151, 0.2672, 0.04], ["H", "2i", 0.2059, 0.0989, 0.4793], ["H", "2i", 0.2303, 0.6225, 0.6059], ["H", "2i", 0.2827, 0.6619, 0.027], ["H", "2i", 0.3723, 0.9078, 0.1027], ["H", "2i", 0.419, 0.241, 0.8859], ["H", "2i", 0.466, 0.6296, 0.8016], ["O", "2i", 0.0816, 0.6249, 0.3736], ["O", "2i", 0.1087, 0.4081, 0.8361], ["N", "2i", 0.4576, 0.7571, 0.3497]], "relaxed_in": "r²SCAN+rVV10", "starting_structure": "a measured one from the Crystallography Open Database"}, "values": {"r²SCAN_gap_without_the_coupling_eV": 1.85, "r²SCAN_gap_with_the_coupling_eV": 1.85, "valence_top_at": "near k = (−0.17, 0.25, 0.08)", "conduction_bottom_at": "zone-boundary point k = (0.5, 0, 0)", "valence_spin_splitting_meV": 0, "valence_spin_splitting_coefficient_α_eV_Å": 0, "conduction_spin_splitting_meV": 0, "conduction_spin_splitting_coefficient_α_eV_Å": 0}, "ground_state": {"method": "r²SCAN+rVV10", "program": "dft", "energy_above_hull_meV_per_atom": 225, "magnetic_order": "none"}, "notes_on_the_results": {"notes": ["Without the coupling, neither edge is a threefold level that lies clear of the other bands, so no split-off energy is given.", "The remaining notes are on the crystal's structure and ground state.", "Its volume ends 7% smaller than in the measured structure from which it began. The calculation leaves out thermal and zero-point expansion.", "In our tests on crystals of molecules, so narrow a gap in r²SCAN+rVV10 was typically 25 to 40% narrower than HSE06's, which may itself be too narrow."]}, "run_times": {"this_property": ["r²SCAN single point, 2 runs (46 atoms): 6 s (24 k-points) and 14 s (105 k-points) on 16 vCPUs (AMD EPYC).", "r²SCAN single point with band energies, 3 runs (46 atoms, 24 k-points): from 7 s (bands at 17 k-points) to 18 s (bands at 118 k-points) on 16 vCPUs (AMD EPYC), summing to 42 s.", "r²SCAN+SOC single point with band energies (46 atoms, 24 k-points, with a search for the band edges over many further k-points): 15 s on 16 vCPUs (AMD EPYC).", "Together these used 21 vCPU-minutes."]}}